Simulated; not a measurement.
{"formula": "BaBi2O4", "space_group": "C2/m", "property": "Seebeck coefficient against doping and temperature", "of": {"carriers": "electrons"}, "method": {"name": "Boltzmann equation at a constant relaxation time, on r²SCAN's bands with spin–orbit coupling and without rVV10", "program": "The DFT code and BoltzTraP2 26.3.1", "known_error": "In our only tests with gaps over 1 eV in r²SCAN, on three oxides and TiCoSb, whose gaps reach 2.2 eV, it fell short of all 14 measured coefficients, typically by a third. Our checks add no k-points between the lines that a note describes, so a value can occasionally be off by several times what they show, above all where many bands cross near an edge, as in a supercell."}, "notes": ["Each mass is that of one parabolic band with as many electrons and the same conductivity or Seebeck coefficient.", "While one sign of carrier conducts, the coefficient depends on how the relaxation time changes with energy, and not on its length. The second set of values has scattering in proportion to the density of states, which in doped crystals missed measurements by more, nearly always falling short, and sometimes had the wrong sign.", "The highest power factor is sought among the dopings of 10¹⁷ to 10²¹ per cm³ that give the coefficient the carriers' own sign, and leave the Fermi level within 0.5 eV of the gap.", "Doping only moves the Fermi level in the static crystal's bands, which is crude at 10²¹ per cm³. Phonon drag and polarons are left out, and whether the crystal can be so doped or so heated isn't calculated.", "The remaining notes are on the crystal's structure and ground state.", "Without spin–orbit coupling, a wide gap in r²SCAN+rVV10 of an oxide of Bi is typically within about 10% of the measured edge of absorption.", "With spin–orbit coupling a gap in r²SCAN+rVV10 is usually too narrow, so it needn't be nearer the real one than the gap without."], "caution": "Some of these results are doubtful; see the notes after them.", "values": {"net_doping_per_cm3": [1e+18, 1e+19, 1e+20, 1e+21], "seebeck_coefficient_microvolt_per_K": {"300 K": [-518, -322, -145, -23], "600 K": [-603, -405, -212, -49], "900 K": [-646, -448, -252, -76]}, "seebeck_coefficient_with_scattering_by_density_of_states_microvolt_per_K": {"300 K": [-460, -266, -103, -6], "600 K": [-558, -361, -175, -14], "900 K": [-605, -408, -214, -30]}, "seebeck_coefficient_by_axis_microvolt_per_K": {"best conducting": {"300 K": [-520, -324, -147, -20], "600 K": [-604, -406, -213, -43], "900 K": [-644, -446, -249, -65]}, "second": {"300 K": [-521, -325, -148, -27], "600 K": [-608, -410, -217, -63], "900 K": [-656, -458, -263, -98]}, "third": {"300 K": [-473, -276, -87, -4], "600 K": [-537, -339, -143, -22], "900 K": [-581, -382, -187, -50]}}, "conductivity_over_relaxation_time_1e18_per_ohm_m_s": {"300 K": [0.051, 0.51, 4.9, 34], "600 K": [0.046, 0.46, 4.4, 32], "900 K": [0.041, 0.4, 3.9, 29]}, "conductivity_over_relaxation_time_by_axis_1e18_per_ohm_m_s": {"best conducting": {"300 K": [0.1, 1.0, 9.6, 69], "600 K": [0.091, 0.91, 8.9, 64], "900 K": [0.081, 0.81, 7.8, 55]}, "second": {"300 K": [0.045, 0.44, 4.3, 33], "600 K": [0.041, 0.41, 4.0, 32], "900 K": [0.038, 0.38, 3.7, 30]}, "third": {"300 K": [0.0088, 0.085, 0.62, 0.97], "600 K": [0.005, 0.049, 0.4, 1.0], "900 K": [0.0032, 0.032, 0.27, 1.0]}}, "fermi_level_above_the_conduction_band_bottom_eV": {"300 K": [-0.09, -0.03, 0.05, 0.28], "600 K": [-0.24, -0.12, 0.02, 0.27], "900 K": [-0.41, -0.23, -0.04, 0.24]}, "conductivity_mass_in_electron_masses": {"300 K": [0.55, 0.55, 0.58, 0.82], "600 K": [0.61, 0.62, 0.64, 0.88], "900 K": [0.69, 0.7, 0.72, 0.98]}, "seebeck_mass_in_electron_masses": {"300 K": [1.2, 1.2, 1.2, 0.75], "600 K": [1.2, 1.2, 1.1, 0.82], "900 K": [1.1, 1.1, 1.1, 0.88]}, "highest_power_factor_over_relaxation_time_1e10_W_per_m_K2_s": {"300 K": 10, "600 K": 21, "900 K": 29}, "doping_at_that_power_factor_per_cm3": {"300 K": 1e+20, "600 K": 2e+20, "900 K": 3e+20}, "seebeck_coefficient_at_that_power_factor_microvolt_per_K": {"300 K": -140, "600 K": -166, "900 K": -176}, "gap_of_these_bands_eV": 2.92}, "structure": {"cell": {"a": 19.614, "b": 4.425, "c": 6.076, "beta": 91.65}, "sites": [["Ba", "4i", 0.232, 0, 0.2672], ["Bi", "4i", 0.0993, 0, 0.8142], ["Bi", "4i", 0.4296, 0, 0.736], ["O", "4i", 0.0843, 0, 0.165], ["O", "4i", 0.2022, 0, 0.8403], ["O", "4i", 0.3367, 0, 0.5785], ["O", "4i", 0.4033, 0, 0.0739]], "relaxed_in": "r²SCAN+rVV10", "starting_structure": "a calculated one, made by putting other elements into a structure from the Materials Project or the Crystallography Open Database and relaxing it with the learned potential PET-OMat"}, "ground_state": {"method": "r²SCAN+rVV10", "program": "dft", "energy_above_hull_meV_per_atom": 0, "magnetic_order": "none"}, "notes_on_the_results": {"notes": ["The bands have a gap of 2.92 eV, against a gap of 3.09 eV without spin–orbit coupling.", "Within 0.3 eV of their bottom, the conduction bands have minima at a point near k = (0, 0.31, 0.5) (2 valleys). Here k is in the reciprocal axes of the conventional cell. Valleys with a barrier of under 15 meV between them count as one. Where two bands cross, the interpolation can make the crossing look like a valley.", "The sums count the calculated bands' states within 1.2 eV of the band edges, with BoltzTraP2's limit on the Fermi function's argument (fd._FD_XMAX) set to 60. For the second set, our script finds the mean squared velocity at each energy in bins of 0.005 meV, on up to eight randomly shifted k-meshes.", "BoltzTraP2 interpolated the bands from 1,422 k-points that symmetry leaves distinct, and misses further points near the edges by about 1 meV. The crystal's lattice planes lie up to 9.8 Å apart, so each k-point near a band edge was put on a line of 16 across the zone, at right angles to those planes. As a check, the sums were repeated with lines of half as many, and with a Fourier series that is smoother from one line to the next, each time with other random shifts. That changes the given tables of Seebeck coefficients and conductivities by 1% or less, with a coefficient's size taken as at least 86 μV/K and at most 500.", "The values without an axis are for grains of all orientations side by side. In so low a symmetry the axes are the conductivity's principal ones, which are found anew at each doping and temperature. It can conduct under 5% as well along the third as it does at best, so the coefficient there is of little use.", "The remaining notes are on the crystal's structure and ground state.", "The crystal's relaxation moved far from the starting structure."]}, "run_times": {"this_property": ["r²SCAN single point (14 atoms, 36 k-points): 8 s on 4 vCPUs (AMD EPYC 9R45).", "r²SCAN single point (14 atoms, 144 k-points): 12 s on 16 vCPUs (AMD EPYC).", "r²SCAN single point with band energies, 3 runs (14 atoms, 36 k-points): from 19 s (bands at 41 k-points) to 29 s (bands at 90 k-points) on 4 vCPUs (Intel Xeon), summing to 73 s.", "r²SCAN+SOC single point with band energies, 8 runs (14 atoms, 36 k-points): from 24 s (bands at 46 k-points) to 1.8 min (bands at 212 k-points) on 16 vCPUs, summing to 9.4 min.", "BoltzTraP2, band interpolation and Boltzmann transport, 3 runs (14 atoms, 15 bands): from 26 s (721 irreducible k-points) to 41 s (1,422 irreducible k-points) on 4 vCPUs (Intel Xeon), summing to 96 s.", "BoltzTraP2, band interpolation and search for valleys (14 atoms, 15 bands, 364 irreducible k-points): 2 s on 4 vCPUs (AMD EPYC).", "Together these used 2.8 vCPU-hours."]}}